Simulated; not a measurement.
{"material": "amorphous SiO₂/largely crystalline HfO₂ with an oxide layer of 75% P and 25% Pr", "family": "dipole layers between amorphous silica and largely crystalline hafnia", "design": {"dopant": "P", "codopant": "Pr", "share": 25}, "added_cations_1e14_per_cm2": {"P": 5.44, "Pr": 1.81}, "method": "Learned potentials made this structure. NEP89 quenched the two films, and PET-MAD relaxed them, and then, with every mass set to 25 u, melted the middle of the stack at 5000 K, held it at 3200 K for 4.5 ps, cooled it to 1400 K in 9 ps and then to 100 K, and relaxed it. r²SCAN in our DFT code at 500 eV (PAW, Γ point, dipole correction) then relaxed it for up to 12 steps, towards 0.12 eV/Å. Atoms tagged 0 stayed where the potentials put them, and those tagged 2 moved as one body. The undoped stacks' and crystalline oxides' values were calculated beforehand in our DFT code, with the same PAW files. A threshold shift is the vacuum step of a blank, which is the same stack with a layer of HfO₂, less this stack's. The learned potential is poor for open 4f shells, so it melted La in place of Pr, and only the DFT relaxation tells the two apart. There Pr is trivalent, with its 4f electrons held in the core, so their levels are left out of the gap. In trials with P alone, no chain of bonds joined the silica to the hafnia in 3 of 16 cells. The shift of such a cell is that of two separate faces with the oxide between them, and not of a bonded gate stack.", "check_against_measurements": "This method missed its check: for six elements, differences between mean shifts were 0.32 V off, where 0.25 was allowed and predicting no change gives 0.44. That supports a large change's direction, and not its size. The other quantities are unchecked. No measured shift was compared for P. No measured shift was compared for Pr.", "limits": "There is no silicon channel, gate metal or fixed charge, and the layer was put at the interface by hand. The potentials have no explicit long-range electrostatics. PET-MAD's energies favour large dipoles more than r²SCAN's do, so it probably exaggerates differences between layers. The slab's free faces can set its gap. The melt's height is fixed by an assumed volume for each oxide, which the added thickness mostly repeats.", "note": "This is one small glass. Its step scatters from glass to glass by 0.6 to 1.2 V, depending on the layer, so only the mean of many is a prediction. A state's shares are as our DFT code divides it among the atoms, and another division would give other shares.", "caution": "Some of these results are doubtful; see the notes after them.", "zero_of_the_shifts": "The blank only adds HfO₂ to HfO₂, which should shift nothing, yet its vacuum step lies 0.26 ± 0.05 V from that of the stack with no layer, for an unknown cause. So the zero of these shifts is unsure by about that much, and those from the blank were mostly more negative than the measured ones.", "threshold_shift_of_all_cells_V": {"mean": -0.481, "standard_error": 0.098, "cells": 127, "mean_from_the_stack_with_no_layer": -0.208}, "r2SCAN": {"vacuum_step_hafnia_less_silica_eV": -1.347, "slab_gap_eV": 4.262, "highest_filled_state_shares": {"O": 0.97, "Si": 0.0, "Hf": 0.02, "P": 0.02, "Pr": 0.0}, "lowest_empty_state_shares": {"O": 0.39, "Si": 0.0, "Hf": 0.61, "P": 0.0, "Pr": 0.0}, "threshold_shift_V": 0.371, "largest_force_left_eV_per_angstrom": 0.1, "dopants": {"P": {"effective_coordination_number": 3.87, "oxygen_bond_angstrom": 1.533, "share_of_its_oxygens_on_Si": 0.1, "share_of_its_oxygens_on_Hf": 0.43}, "Pr": {"effective_coordination_number": 4.71, "oxygen_bond_angstrom": 2.359, "share_of_its_oxygens_on_Si": 0.3, "share_of_its_oxygens_on_Hf": 0.0}}, "Si_O_Si_bridges": 46, "oxygens_on_one_Si": 4, "O_O_bonds": 0}, "structure_from_the_learned_potentials": {"cell_angstrom": [10.5, 10.5, 30.0], "elements": "O O O O O O Si O Si Si Si O O O O O Si Si Si O O O O O O Si Si Si O O O Si O O O O Si O O O O Si O O O O Si Si O O Si Si O O Si O O O O O Si Si Si Si O O O Si O O O Si O O Hf O O Hf O Hf O O O Hf O Hf O O O O Hf O Hf Hf Hf Hf O O O O O O Hf O O O Hf O Hf O O O O Hf O O Hf Hf O O O Hf O O Hf O Hf O O O Hf Hf O O O Hf Hf O O O O Hf O O O O P O O O O O P O P O O P P O O O O Pr O P O Pr O O", "tags": "10111001101101000101001001100010000101111001000010001111001111100101010121112212222122111221211121121122211112112222121221122112211122122111222111111111111111111111111111", "positions_angstrom": [[7.854, 2.679, 9.629], [5.072, 6.774, 6.359], [7.097, 6.356, 10.258], [8.135, 4.374, 11.653], [1.065, 8.617, 12.052], [7.881, 7.636, 6.021], [1.552, 8.604, 6.364], [5.326, 7.77, 12.925], [3.233, 5.825, 9.57], [4.148, 9.952, 6.196], [8.122, 0.252, 11.609], [5.856, 8.797, 10.542], [2.979, 3.093, 6.266], [3.614, 2.502, 12.271], [3.766, 5.393, 8.088], [9.77, 1.144, 8.453], [4.413, 2.364, 6.497], [5.654, 9.163, 12.097], [8.202, 1.289, 8.857], [3.421, 4.574, 10.613], [1.189, 4.68, 7.848], [5.832, 3.13, 6.189], [1.882, 0.581, 11.826], [2.469, 7.542, 7.228], [9.342, 5.638, 5.3], [1.664, 7.947, 13.395], [3.472, 0.912, 11.728], [9.357, 4.074, 5.747], [6.7, 7.83, 8.213], [0.802, 9.751, 7.227], [1.648, 6.279, 9.575], [0.252, 5.694, 8.708], [4.373, 0.968, 5.649], [9.897, 6.681, 7.708], [2.63, 5.498, 5.765], [8.87, 6.839, 12.158], [3.447, 0.871, 8.65], [7.706, 1.76, 12.044], [0.644, 9.882, 9.824], [5.786, 3.391, 11.154], [0.572, 7.381, 14.348], [7.42, 2.819, 6.469], [1.883, 1.278, 8.467], [4.542, 5.002, 12.954], [0.444, 3.66, 5.659], [4.423, 2.023, 8.086], [1.805, 4.212, 6.391], [0.62, 0.262, 8.467], [7.161, 9.735, 12.483], [3.784, 10.035, 7.789], [9.432, 7.019, 6.168], [6.34, 7.835, 6.635], [4.525, 10.333, 12.398], [9.676, 5.426, 9.888], [6.02, 7.423, 9.681], [4.463, 6.887, 9.887], [8.34, 2.939, 5.061], [7.462, 1.465, 7.402], [4.278, 6.57, 15.092], [3.865, 0.77, 10.184], [4.383, 3.899, 11.719], [8.494, 5.834, 10.991], [4.32, 6.585, 13.461], [3.541, 6.37, 6.814], [8.438, 3.956, 7.145], [7.885, 0.132, 9.972], [2.795, 9.296, 5.491], [7.382, 3.07, 11.129], [5.598, 9.187, 6.071], [9.695, 10.484, 11.941], [0.24, 7.899, 5.624], [0.683, 10.035, 11.426], [7.846, 3.084, 22.921], [6.448, 4.75, 20.798], [2.439, 6.566, 20.794], [10.442, 8.637, 17.65], [7.845, 10.085, 22.921], [4.007, 1.33, 23.418], [1.304, 4.847, 21.057], [1.342, 6.579, 24.513], [7.889, 1.332, 24.878], [10.374, 6.581, 23.119], [10.373, 3.081, 23.121], [7.609, 3.133, 20.91], [2.636, 4.83, 24.889], [1.342, 3.079, 24.514], [8.911, 9.913, 19.383], [3.473, 1.299, 21.172], [8.964, 1.415, 21.153], [7.889, 4.832, 24.876], [6.596, 3.079, 24.508], [3.645, 9.995, 19.221], [9.259, 4.83, 23.406], [2.56, 3.213, 20.782], [5.078, 4.992, 19.188], [7.529, 10.062, 20.755], [0.196, 1.33, 24.934], [1.032, 6.604, 19.302], [9.257, 5.673, 15.657], [5.45, 1.329, 24.939], [6.559, 3.504, 18.394], [6.143, 10.046, 19.235], [1.342, 10.079, 24.514], [0.195, 4.831, 24.935], [2.596, 6.583, 22.932], [6.331, 6.639, 19.172], [10.385, 4.95, 19.613], [9.023, 4.768, 21.287], [4.858, 1.143, 19.39], [10.372, 10.079, 23.122], [0.873, 2.737, 19.73], [6.353, 1.537, 20.761], [5.12, 10.08, 23.126], [6.596, 6.578, 24.507], [2.637, 1.333, 24.89], [5.449, 8.328, 24.939], [5.071, 8.273, 19.348], [9.259, 1.33, 23.406], [0.838, 10.387, 19.859], [2.594, 3.084, 22.931], [7.847, 6.584, 22.921], [7.596, 6.596, 20.781], [1.263, 8.266, 21.12], [2.637, 8.332, 24.888], [4.008, 8.329, 23.416], [8.969, 8.31, 21.32], [10.279, 8.3, 19.682], [5.449, 4.829, 24.939], [7.888, 8.331, 24.875], [8.86, 3.396, 19.149], [2.472, 9.902, 20.851], [9.999, 1.224, 19.253], [0.195, 8.328, 24.936], [5.12, 3.08, 23.126], [3.812, 8.304, 21.212], [6.596, 10.078, 24.508], [9.26, 8.33, 23.406], [4.569, 2.396, 15.052], [9.065, 6.571, 19.423], [6.461, 8.315, 20.983], [5.121, 6.579, 23.124], [4.007, 4.829, 23.417], [2.594, 10.086, 22.932], [3.796, 4.862, 21.249], [4.942, 7.939, 17.21], [10.418, 0.673, 17.315], [7.896, 2.96, 17.947], [2.611, 9.176, 14.079], [2.797, 2.296, 16.717], [5.094, 1.371, 17.374], [3.73, 0.109, 15.765], [5.088, 5.418, 17.114], [10.424, 9.792, 16.666], [0.17, 3.616, 15.298], [4.105, 1.638, 16.274], [8.038, 1.476, 18.031], [0.067, 4.609, 17.569], [9.822, 4.436, 16.256], [2.361, 10.327, 15.064], [8.458, 3.563, 16.63], [6.671, 6.908, 15.656], [1.467, 9.712, 16.148], [1.839, 1.077, 14.423], [8.757, 7.51, 14.368], [3.772, 6.551, 19.282], [5.337, 6.735, 16.34], [4.015, 3.13, 19.338], [2.382, 3.368, 14.707], [2.811, 6.874, 12.953], [9.487, 9.589, 15.517]]}, "structure_after_r2SCAN": {"cell_angstrom": [10.5, 10.5, 30.0], "elements": "O O O O O O Si O Si Si Si O O O O O Si Si Si O O O O O O Si Si Si O O O Si O O O O Si O O O O Si O O O O Si Si O O Si Si O O Si O O O O O Si Si Si Si O O O Si O O O Si O O Hf O O Hf O Hf O O O Hf O Hf O O O O Hf O Hf Hf Hf Hf O O O O O O Hf O O O Hf O Hf O O O O Hf O O Hf Hf O O O Hf O O Hf O Hf O O O Hf Hf O O O Hf Hf O O O O Hf O O O O P O O O O O P O P O O P P O O O O Pr O P O Pr O O", "tags": "10111001101101000101001001100010000101111001000010001111001111100101010121112212222122111221211121121122211112112222121221122112211122122111222111111111111111111111111111", "positions_angstrom": [[7.898, 2.682, 9.621], [5.072, 6.774, 6.359], [7.097, 6.334, 10.24], [8.103, 4.363, 11.644], [1.088, 8.505, 11.99], [7.881, 7.636, 6.021], [1.552, 8.604, 6.364], [5.4, 7.7, 12.853], [3.244, 5.798, 9.58], [4.148, 9.952, 6.196], [8.163, 0.216, 11.597], [5.865, 8.792, 10.506], [2.979, 3.093, 6.266], [3.612, 2.438, 12.256], [3.766, 5.393, 8.088], [9.77, 1.144, 8.453], [4.413, 2.364, 6.497], [5.698, 9.121, 12.073], [8.202, 1.289, 8.857], [3.461, 4.498, 10.56], [1.189, 4.68, 7.848], [5.832, 3.13, 6.189], [1.908, 0.484, 11.802], [2.469, 7.542, 7.228], [9.342, 5.638, 5.3], [1.76, 7.723, 13.239], [3.489, 0.832, 11.715], [9.357, 4.074, 5.747], [6.7, 7.83, 8.213], [0.802, 9.751, 7.227], [1.658, 6.251, 9.584], [0.252, 5.694, 8.708], [4.373, 0.968, 5.649], [9.897, 6.681, 7.708], [2.63, 5.498, 5.765], [8.892, 6.821, 12.116], [3.447, 0.871, 8.65], [7.799, 1.738, 12.04], [0.66, 9.844, 9.795], [5.799, 3.234, 11.09], [0.748, 7.042, 14.203], [7.42, 2.819, 6.469], [1.883, 1.278, 8.467], [4.672, 4.888, 12.868], [0.444, 3.66, 5.659], [4.423, 2.023, 8.086], [1.805, 4.212, 6.391], [0.62, 0.262, 8.467], [7.186, 9.712, 12.452], [3.784, 10.035, 7.789], [9.432, 7.019, 6.168], [6.34, 7.835, 6.635], [4.555, 10.277, 12.379], [9.672, 5.396, 9.871], [6.025, 7.406, 9.676], [4.474, 6.858, 9.892], [8.34, 2.939, 5.061], [7.462, 1.465, 7.402], [4.366, 6.429, 14.961], [3.888, 0.75, 10.172], [4.421, 3.802, 11.652], [8.489, 5.809, 10.97], [4.416, 6.476, 13.33], [3.541, 6.37, 6.814], [8.438, 3.956, 7.145], [7.89, 0.126, 9.962], [2.795, 9.296, 5.491], [7.41, 3.025, 11.126], [5.598, 9.187, 6.071], [9.73, 10.411, 11.914], [0.24, 7.899, 5.624], [0.707, 9.943, 11.402], [8.088, 2.731, 22.731], [6.705, 4.38, 20.566], [2.686, 6.217, 20.6], [10.593, 8.307, 17.437], [8.087, 9.732, 22.732], [4.249, 0.978, 23.228], [1.56, 4.498, 20.849], [1.584, 6.227, 24.323], [8.132, 0.98, 24.688], [10.616, 6.229, 22.929], [10.615, 2.728, 22.931], [7.868, 2.781, 20.733], [2.879, 4.477, 24.699], [1.584, 2.727, 24.324], [9.154, 9.571, 19.215], [3.728, 0.948, 20.985], [9.218, 1.065, 20.976], [8.131, 4.479, 24.686], [6.838, 2.726, 24.318], [3.892, 9.656, 19.034], [9.501, 4.478, 23.216], [2.826, 2.866, 20.594], [5.335, 4.649, 18.954], [7.772, 9.715, 20.575], [0.438, 0.977, 24.744], [1.28, 6.262, 19.101], [9.387, 5.382, 15.629], [5.692, 0.976, 24.749], [6.814, 3.229, 18.089], [6.389, 9.694, 19.071], [1.584, 9.726, 24.324], [0.437, 4.478, 24.745], [2.838, 6.23, 22.742], [6.582, 6.294, 18.974], [10.639, 4.604, 19.415], [9.276, 4.419, 21.096], [5.113, 0.792, 19.202], [10.614, 9.727, 22.932], [1.127, 2.374, 19.563], [6.607, 1.199, 20.569], [5.362, 9.727, 22.936], [6.838, 6.226, 24.317], [2.879, 0.98, 24.7], [5.691, 7.976, 24.749], [5.317, 7.929, 19.188], [9.502, 0.978, 23.216], [1.088, 10.03, 19.645], [2.836, 2.732, 22.741], [8.089, 6.231, 22.731], [7.848, 6.234, 20.582], [1.511, 7.92, 20.92], [2.879, 7.979, 24.698], [4.251, 7.977, 23.226], [9.222, 7.95, 21.125], [10.525, 7.953, 19.489], [5.691, 4.477, 24.749], [8.13, 7.978, 24.686], [9.097, 3.059, 18.954], [2.716, 9.56, 20.656], [10.247, 0.881, 19.083], [0.437, 7.976, 24.746], [5.362, 2.727, 22.936], [4.055, 7.965, 21.028], [6.838, 9.726, 24.318], [9.502, 7.977, 23.216], [4.852, 2.051, 14.88], [9.313, 6.217, 19.224], [6.717, 7.954, 20.804], [5.363, 6.226, 22.934], [4.249, 4.477, 23.228], [2.836, 9.733, 22.742], [4.045, 4.514, 21.07], [5.164, 7.662, 17.073], [10.627, 0.362, 17.141], [8.143, 2.612, 17.745], [2.749, 8.902, 13.943], [3.126, 1.961, 16.611], [5.408, 1.0, 17.187], [3.998, -0.222, 15.592], [5.249, 5.142, 16.884], [10.674, 9.485, 16.49], [0.396, 3.435, 15.032], [4.409, 1.296, 16.103], [8.234, 1.129, 17.896], [0.341, 4.243, 17.378], [10.05, 4.131, 16.081], [2.592, 10.028, 14.962], [8.787, 3.123, 16.424], [6.802, 6.643, 15.432], [1.751, 9.41, 16.095], [2.053, 0.798, 14.378], [8.943, 7.246, 14.368], [4.029, 6.2, 19.106], [5.487, 6.482, 16.151], [4.288, 2.784, 19.154], [2.63, 3.058, 14.638], [2.939, 6.721, 12.716], [9.808, 9.329, 15.278]]}, "notes_on_the_results": {"known_limit": "Where our DFT code holds a lanthanide's 4f shell in the core, it uses pslibrary's PAW files with an added f projector. That projector was set by agreement with VASP, so a repeat in VASP isn't wholly independent. "}, "run_times": ["melt and quench of 2 cells with the learned potential PET-MAD, 64 runs (170 atoms): 2,153 to 7,219 s each on 4 vCPUs (AMD EPYC, Intel Xeon).", "r²SCAN relaxation in our DFT code, 128 runs (170 atoms): 154 to 1,458 s each on 16 vCPUs (AMD EPYC, Intel Xeon).", "HSE06 single point in our DFT code, 4 runs (170 atoms): 589 to 889 s each on 16 vCPUs (AMD EPYC, Intel Xeon)."]}